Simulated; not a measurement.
{"formula": "NaAsS2", "space_group": "P2_1/c", "property": "an insulator's optical gap, which is its quasiparticle gap less the exciton's binding", "method": {"name": "G₀W₀ with the Bethe–Salpeter equation, starting from the crystal as relaxed in r²SCAN", "program": "dft", "as_run": ["Optical gap by G₀W₀ and the Bethe–Salpeter equation, in the DFT code, from r²SCAN's states on its structure from r²SCAN. Spin–orbit coupling, phonons and the ions' screening are left out."], "by_quantity": ["optical gap: G₀W₀ and the Bethe–Salpeter equation, for the lowest exciton, which may be dark or indirect"], "in_general": "The lowest singlet exciton's binding energy is taken off G₀W₀'s gap from r²SCAN, which copper can make 1 eV too low. Spin–orbit coupling, phonons and the ions' screening are left out. The result missed 45 measured optical gaps above 3 eV by 0.4 eV on average, against HSE06's 0.8. It was 0.3 eV too high in d⁰ and f⁰ oxides under 5 eV, probably partly because our basis is incomplete, and averaged 0.3 too low above 5 eV. The DFT code calculates the quasiparticle levels and solves the equation. Our own scripts extrapolate both in k-points and basis, subtract the binding from the gap, and use the Wannier–Mott formula for an exciton that is too wide.", "caveats": ["No parameter was fitted to measurement, but r²SCAN is G₀W₀'s usual start here because it came nearest to measured gaps in tests, which may have included this crystal."]}, "notes": ["Optical gap by G₀W₀ and the Bethe–Salpeter equation, in the DFT code, from r²SCAN's states on its structure from r²SCAN. Spin–orbit coupling, phonons and the ions' screening are left out."], "caution": "Some of these results are doubtful; see the notes after them.", "values": {"optical_gap_by_G₀W₀_and_the_Bethe–Salpeter_equation_in_eV": 2.24, "energy_of_the_lowest_direct_exciton_by_G₀W₀_and_the_Bethe–Salpeter_equation_in_eV": 2.24, "excess_of_the_least_direct_gap_over_the_band_gap_by_G₀W₀_before_the_exciton_in_eV": 0, "binding_energy_of_the_exciton_that_the_optical_gap_counts_in_eV": 0.28, "band_gap_by_G₀W₀_before_the_exciton_in_eV": 2.52, "is_found_to_have_a_dark_or_weak_lowest_exciton_with_no_bright_line_within_0.4_eV_(counted_as_no_if_its_brightness_isn't_calculated)": false}, "structure": {"cell": {"a": 5.855, "b": 11.526, "c": 5.608, "beta": 90.65}, "sites": [["Na", "4e", -0.0013, 0.1248, 0.2631], ["As", "4e", 0.4423, 0.1444, 0.7499], ["S", "4e", 0.0725, 0.1258, 0.7644], ["S", "4e", 0.4942, 0.6606, 0.1605]], "relaxed_in": "r²SCAN", "starting_structure": "a measured one from the Crystallography Open Database"}, "notes_on_the_results": {"notes": ["Band gap by G₀W₀: 2.52 eV, direct, at the zone-boundary point k = (0.5, 0, 0). Here k is in the reciprocal axes of the conventional cell.", "On r²SCAN's bands, all moved by one shift, the equation binds the lowest singlet exciton by 0.29 eV below the least direct gap, with an electronic permittivity of 4.77 in the random-phase approximation, after numerical corrections to the 0.37 and 0.31 eV that meshes of 32 and 64 k-points give. On G₀W₀'s own levels, by a run on a coarse mesh, that becomes 0.28 eV.", "The lowest singlet is dark, with an oscillator strength under 0.0001 per nm³. It sets the optical gap all the same, since it can still absorb a little, by itself or with a phonon. Where the first bright line lies isn't settled.", "Optical gap: 2.24 eV, with a numerical error of about 0.06 eV."], "on_the_method": {"uncertainty_of_the_calculation": {"optical gap": "0.06 eV"}}}, "run_times": {"this_calculation": ["G₀W₀@r²SCAN quasiparticle energies with their ground state, 4 runs (16 atoms): from 21 s (2 k-points, 931 bands, 100 eV screening cutoff) to 64 s (2 k-points, 1,893 bands, 165 eV screening cutoff) on 4 vCPUs (Intel Xeon), summing to 2.8 min.", "G₀W₀@r²SCAN quasiparticle energies with their ground state, 2 runs (16 atoms): 32 s (18 k-points, 931 bands, 100 eV screening cutoff) and 72 s (2 k-points, 3,675 bands, 260 eV screening cutoff) on 16 vCPUs (Intel Xeon).", "r²SCAN single point with band energies (16 atoms, 24 k-points, bands at 10 k-points): 12 s on 4 vCPUs (Intel Xeon).", "r²SCAN single point with band energies, 3 runs (16 atoms, 100 k-points): from 6 s (bands at 1 k-point) to 8 s (bands at 15 k-points) on 16 vCPUs (AMD EPYC), summing to 22 s.", "r²SCAN DFPT permittivity and Born charges with their ground state (16 atoms, 64 k-points, 240-point k-mesh for the field's response in a reduced basis): 7.1 min on 16 vCPUs (Intel Xeon).", "BSE@r²SCAN singlet and triplet excitons with their ground state and RPA screening, 5 runs (16 atoms): from 50 s (16 k-points, 11 valence and 6 conduction bands, 304 empty bands in the screening, 50 eV screening cutoff) to 8.9 min (64 k-points, 11 valence and 6 conduction bands, 304 empty bands in the screening, 50 eV screening cutoff) on 16 vCPUs, summing to 18 min.", "BSE@G₀W₀@r²SCAN singlet exciton with its quasiparticle energies and ground state (16 atoms, 32 k-points, 11 valence and 6 conduction bands, 859 empty bands in the screening, 100 eV screening cutoff): 27 min on 16 vCPUs (Intel Xeon).", "Together these used 15 vCPU-hours."]}}